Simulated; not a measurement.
{"formula": "C14H13N3", "space_group": "P-1", "property": "refractive index and optical absorption", "method": {"name": "r²SCAN+rVV10 by independent particles, moved to HSE06's gap, without excitons, local fields, phonons or spin–orbit coupling", "program": "dft", "known_error": "In our tests on three crystals of molecules or rare-gas atoms the refractive index was 6 to 9% too high, partly because their relaxed cells are denser than the measured ones."}, "notes": ["Local fields, which are strong in a molecule or a molecular ion, would lower the index most along its bonds, and can halve the birefringence.", "The onsets rest on HSE06's gap, which is too narrow in such crystals, and leave out excitons, which lower a real edge and so take back much of that error, or reverse it. In our two tests, that gap lay 0.3 and 0.4 eV above the measured edge of absorption.", "Coordinates of k are in the reciprocal axes of the conventional cell.", "The remaining notes are on the crystal's structure and ground state.", "In a crystal of molecules, the gap in r²SCAN+rVV10 was typically 35 to 45% narrower than by G₀W₀ in our tests."], "caution": "Some of these results are doubtful; see the notes after them.", "structure": {"cell": {"a": 7.765, "b": 7.9, "c": 9.149, "alpha": 89.04, "beta": 86.31, "gamma": 87.61}, "sites": [["C", "2i", 0.0037, 0.1548, 0.3195], ["C", "2i", 0.0029, 0.9199, 0.8286], ["C", "2i", 0.1269, 0.7806, 0.4362], ["C", "2i", 0.1399, 0.8473, 0.5791], ["C", "2i", 0.1513, 0.227, 0.3638], ["C", "2i", 0.1522, 0.2939, 0.5036], ["C", "2i", 0.1922, 0.5968, 0.1398], ["C", "2i", 0.2284, 0.5418, -0.0031], ["C", "2i", 0.2852, 0.7283, 0.1928], ["C", "2i", 0.2949, 0.915, 0.6184], ["C", "2i", 0.3082, 0.3752, 0.5527], ["C", "2i", 0.3545, 0.6155, 0.9051], ["C", "2i", 0.4135, 0.8016, 0.1003], ["C", "2i", 0.4469, 0.7454, 0.9585], ["H", "2i", 0.1198, 0.0921, 0.108], ["H", "2i", -0.0306, 0.9455, 0.1812], ["H", "2i", 0.0933, 0.539, 0.2095], ["H", "2i", 0.1056, 0.8577, 0.8888], ["H", "2i", 0.1564, 0.4387, 0.9576], ["H", "2i", 0.2658, 0.2317, 0.2902], ["H", "2i", 0.2778, 0.5095, 0.5727], ["H", "2i", 0.3457, 0.3177, 0.656], ["H", "2i", 0.359, 0.8683, 0.3613], ["H", "2i", 0.3828, 0.5706, 0.7947], ["H", "2i", 0.4164, 0.3631, 0.4712], ["H", "2i", 0.4539, 0.1955, 0.111], ["H", "2i", 0.4872, 0.9019, 0.1414], ["N", "2i", 0.0167, 0.2894, 0.6013], ["N", "2i", 0.2642, 0.7908, 0.3358], ["N", "2i", 0.4248, 0.968, 0.6487]], "relaxed_in": "r²SCAN+rVV10", "starting_structure": "a measured one from the Crystallography Open Database"}, "values": {"refractive_index_at_long_wavelengths": 1.84, "electronic_permittivity": 3.38, "refractive_index_at_589_nm": 1.92, "refractive_index_at_589_nm_by_polarisation": {"at 35° from b": 1.54, "at 28° from a": 2.05, "at 29° from c": 2.1}, "birefringence_at_long_wavelengths": 0.462, "birefringence_at_589_nm": 0.56, "abbe_number": 13, "onset_of_direct_absorption_at_1_per_μm_eV": 3.26, "onset_above_band_gap_eV": 0.0, "onset_of_direct_absorption_at_10_per_μm_eV": 3.3, "direct_absorption_at_589_nm_per_μm": 0, "efficiency_of_an_ideal_solar_cell_0.5_μm_thick_by_direct_absorption_percent": 2.5}, "ground_state": {"method": "r²SCAN+rVV10", "program": "dft", "energy_above_hull_meV_per_atom": 175, "magnetic_order": "none"}, "notes_on_the_results": {"notes": ["Every transition is moved up by 0.70 eV, which makes the least direct gap 3.26 eV, as in HSE06. That is also its band gap.", "The transition across r²SCAN+rVV10's least direct gap, at the zone-boundary point k = (0, 0.5, 0.5), is weak: its Kane energy 2|p|²/m is 0.46 eV, as a mean over polarisations. The first transition at that point whose mean Kane energy is 1 eV or more lies 0.97 eV higher. But absorption is strong just above that gap, so the transition across the least direct gap doesn't describe the edge.", "Some polarisation reaches 1 per μm at 3.26 eV, but from 4.02 to 4.17 eV none does, and only at 4.37 eV do they all. The first polarisation lies at 37° from c and the last at 43° from b, 79° apart. In between, the strongest absorption falls back to 0.15 per μm, at 4.04 eV.", "Up to 10 eV, the mean ε₂, smoothed by 0.1 eV, has 7 peaks, of which the lowest in energy and the most prominent are 1.2 at 3.4 eV, 5.5 at 4.4 eV, 3.6 at 5.7 eV and 3.4 at 6.4 eV.", "A weaker band lies below the main absorption, and the onset at 1 per μm may be either's.", "The remaining notes are on the crystal's structure and ground state.", "Its volume ends 7% smaller than in the measured structure from which it began. The calculation leaves out thermal and zero-point expansion."]}, "run_times": {"this_property": ["HSE06 single point with band energies (60 atoms, 3×3×3 k-mesh, bands at 8 k-points): 38 s on 32 vCPUs (AMD EPYC).", "r²SCAN+rVV10 single point with independent-particle optics (60 atoms, 36 k-points, 224 bands, k·p interpolation between the k-points): 37 s on 16 vCPUs (AMD EPYC).", "r²SCAN+rVV10 single point with independent-particle optics (60 atoms, 36 k-points, 1 k-point for the optics, 83 empty bands): 28 s on 16 vCPUs (AMD EPYC).", "Together these used 38 vCPU-minutes."]}}